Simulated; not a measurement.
{"formula": "SnSb2Se5", "space_group": "P1", "property": "effective masses", "method": {"name": "r²SCAN+rVV10 without spin–orbit coupling or phonons, as the bare bands' conductivity masses, averaged over each edge's carriers at 300 K", "program": "The DFT code and BoltzTraP2 26.3.1", "known_error": "In our tests against HSE06 with spin–orbit coupling, r²SCAN's mean masses were 8% off for the electrons of 12 semiconductors and 13% off for the holes of nine, which were mostly too light."}, "notes": ["A carrier's mass is the harmonic mean over directions.", "The distance to the next band is the least at one k-point, among the states within 0.1 eV of the edge.", "Spin–orbit coupling on its heavy atoms can change the masses markedly.", "Coordinates of k are in the reciprocal axes of the conventional cell.", "The remaining notes are on the crystal's structure and ground state.", "The gap in r²SCAN+rVV10 is typically 20 to 30% too narrow, by our tests."], "values": {"electron_mass_mₑ": 0.84, "electron_masses_by_direction_mₑ": {"at 10° from a": 0.67, "at 6° from [011]": 0.75, "at 18° from [01−1]": 1.4}, "electron_mass_within_layers_mₑ": 0.81, "electron_density_of_states_mass_mₑ": 1.3, "effective_density_of_conduction_states_at_300_K_per_cm3": 3.8e+19, "conduction_bottom_at": "near k = (0.43, −0.65, 0.27)", "distance_to_the_next_conduction_band_eV": 0.27, "hole_mass_mₑ": 1.2, "hole_masses_by_direction_mₑ": {"at 8° from c": 0.47, "at 8° from a": 2.8, "at 4° from the normal to the ac plane": 9.8}, "hole_mass_within_layers_mₑ": 0.81, "hole_density_of_states_mass_mₑ": 2.8, "effective_density_of_valence_states_at_300_K_per_cm3": 1.2e+20, "valence_top_at": "Γ", "distance_to_the_next_valence_band_eV": 0.17}, "structure": {"cell": {"a": 6.834, "b": 6.534, "c": 7.131, "alpha": 118.77, "beta": 90.09, "gamma": 105.48}, "sites": [["Sn", "1a", 0, 0, 0], ["Sb", "1a", 0.1141, 0.8046, 0.3831], ["Sb", "1a", 0.4956, 0.9847, 0.8125], ["Se", "1a", 0.3415, 0.2327, 0.6982], ["Se", "1a", 0.3703, 0.1663, 0.1869], ["Se", "1a", 0.8129, 0.9282, 0.2848], ["Se", "1a", 0.8602, 0.2983, 0.9513], ["Se", "1a", 0.9429, 0.621, 0.6249]], "relaxed_in": "r²SCAN+rVV10", "starting_structure": "a calculated one from the Alexandria database"}, "ground_state": {"method": "r²SCAN+rVV10", "program": "dft", "energy_above_hull_meV_per_atom": 107, "magnetic_order": "none"}, "run_times": {"this_property": ["r²SCAN+rVV10 single point with band energies, 5 runs (8 atoms, 48 k-points): from 12 s (bands at 106 k-points) to 25 s (bands at 320 k-points) on 16 vCPUs (AMD EPYC), summing to 1.7 min.", "r²SCAN+rVV10 single point with band energies (8 atoms, 48 k-points, bands at 1 k-point): 9 s on 4 vCPUs (AMD EPYC).", "BoltzTraP2, band interpolation and Boltzmann transport (8 atoms, 4 bands, 632 irreducible k-points): 8 s on 4 vCPUs (Intel Xeon).", "Together these used 29 vCPU-minutes."]}}